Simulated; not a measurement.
{"formula": "Ta2FeAl3", "space_group": "P6_3/mmc", "property": "plasma frequency and Fermi velocity", "method": {"name": "r²SCAN", "program": "The DFT code and BoltzTraP2 26.3.1", "known_error": "In our tests on 28 metals, its plasma frequencies missed the measured ones by 13% in the median and were mostly too high, most of all in the magnets Fe and FeSn, at 1.7 and 2.6 times the measured."}, "notes": ["BoltzTraP2 interpolated the bands from 1022 irreducible k-points. The sums over the Fermi surface are at 300 K, without spin–orbit coupling. The plasma frequency is Drude's, unscreened. All electrons are taken to have one mean free path λ, which isn't calculated. Correlations that make electrons heavier are left out.", "These are the figures of the magnetic order that is given, and can change much with that order.", "The remaining notes are on the crystal's structure and ground state.", "r²SCAN can give a metal moments that are too large, or that the real one lacks, and can choose the wrong order."], "values": {"plasma_frequency_eV": 2.6, "rms_fermi_velocity_1e5_m_per_s": 3.32, "resistivity_times_mean_free_path_1e-16_ohm_m2": 25.7, "lowest_plasma_frequency_eV": 2.57, "highest_plasma_frequency_eV": 2.66, "resistivity_times_mean_free_path_along_best_axis_1e-16_ohm_m2": 24.8, "resistivity_times_mean_free_path_along_worst_axis_1e-16_ohm_m2": 26.1}, "structure": {"cell": {"a": 5.058, "c": 8.041}, "sites": [["Ta", "4f", "1/3", "2/3", 0.0647], ["Fe", "2a", 0, 0, 0], ["Al", "6h", 0.8325, 0.665, 0.25]], "relaxed_in": "r²SCAN", "starting_structure": "a calculated one from the Open Quantum Materials Database"}, "ground_state": {"method": "r²SCAN", "program": "dft", "energy_above_hull_meV_per_atom": 0, "magnetic_order": "antiferromagnetic"}, "notes_on_the_results": {"notes": ["The plasma frequency is 2.57 eV in the ab plane and 2.66 along c, with a root mean square of 2.60. On their own k-mesh, these sums have 0.35 states per eV and atom at the Fermi level.", "The resistivity times λ is 26.1 × 10⁻¹⁶ Ω m² in the ab plane and 24.8 along c, with a harmonic mean of 25.7."]}, "run_times": {"this_property": ["r²SCAN single point with band energies, 8 runs (12 atoms, 600 k-points, spin-polarised): from 13 s (bands at 62 k-points) to 29 s (bands at 320 k-points) on 16 vCPUs (AMD EPYC), summing to 3.0 min.", "BoltzTraP2, band interpolation and Boltzmann transport, 4 runs (12 atoms): from 4 s (10 bands, 62 irreducible k-points) to 10 s (10 bands, 1,022 irreducible k-points) on 4 vCPUs (AMD EPYC), summing to 22 s.", "Together these used 49 vCPU-minutes."]}}